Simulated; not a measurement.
{"formula": "Rb3TeF8", "space_group": "I-42m", "property": "effective masses", "method": {"name": "r²SCAN without spin–orbit coupling or phonons, as the bare bands' conductivity masses, averaged over each edge's carriers at 300 K", "program": "The DFT code and BoltzTraP2 26.3.1"}, "notes": ["A carrier's mass is the harmonic mean over directions.", "The distance to the next band is the least at one k-point, among the states within 0.1 eV of the edge.", "The moments are held in their order, which a real crystal may have lost at 300 K. Another order, even of nearly the same energy, can halve or double a heavy mass.", "The remaining notes are on the crystal's structure and ground state.", "r²SCAN can choose the wrong magnetic order, or give one to a crystal that really has none."], "caution": "Some of these results are doubtful; see the notes after them.", "values": {"electron_mass_mₑ": 8.3, "electron_masses_by_direction_mₑ": {"in the ab plane": 12, "along c": 5.0}, "electron_density_of_states_mass_mₑ": 4.4, "effective_density_of_conduction_states_at_300_K_per_cm3": 2.3e+20, "distance_to_the_next_conduction_band_of_its_spin_eV": 4.57, "hole_mass_mₑ": 11, "hole_masses_by_direction_mₑ": {"in the ab plane": 10, "along c": 11}, "hole_density_of_states_mass_mₑ": 13, "effective_density_of_valence_states_at_300_K_per_cm3": 1.2e+21, "distance_to_the_next_valence_band_of_its_spin_eV": 2.16}, "structure": {"cell": {"a": 6.798, "c": 9.249}, "sites": [["Rb", "2a", 0, 0, 0], ["Rb", "4d", 0, 0.5, 0.25], ["Te", "2b", 0, 0, 0.5], ["F", "8i", 0.1272, 0.1272, 0.3163], ["F", "8i", 0.2064, 0.2064, 0.5644]], "relaxed_in": "r²SCAN", "starting_structure": "a calculated one from the Alexandria database"}, "ground_state": {"method": "r²SCAN", "program": "dft", "energy_above_hull_meV_per_atom": 45, "magnetic_order": "antiferromagnetic"}, "notes_on_the_results": {"notes": ["The gap of these bands, 0.49 eV, is well under HSE06's, 1.40, so their edges may be other states than the real ones, or have other shapes.", "The magnetic cell is twice as large as the crystal's primitive cell. That folds the bands, so the next band can be the same one, brought from another wavevector.", "The remaining notes are on the crystal's structure and ground state.", "In r²SCAN, a gap as narrow as this crystal's is often half the real one, or less.", "By the formula's charges, its Te has a partly filled s shell, so in the real crystal those ions may split into two valences, and have no moments. In our tests the lowest forms of BaBiO₃, SrBiO₃ and BiO₂ had two Bi sites and no moments."], "on_the_method": {"known_error": "We have no test on magnets or on bands as narrow as its electrons' and holes', whose masses depend strongly on the functional, and whose real carriers often hop as small polarons."}}, "run_times": {"this_property": ["r²SCAN single point with band energies, 5 runs (24 atoms, 216 k-points, spin-polarised): from 43 s (bands at 32 k-points) to 5.7 min (bands at 320 k-points) on 16 vCPUs (Intel Xeon), summing to 13 min.", "BoltzTraP2, band interpolation and Boltzmann transport (24 atoms, 4 bands, 123 irreducible k-points): 3 s on 4 vCPUs (AMD EPYC).", "Together these used 3.5 vCPU-hours."]}}